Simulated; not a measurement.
{"formula": "Al2SbP", "space_group": "P-4m2", "property": "spin–orbit splittings at the band edges", "method": {"name": "r²SCAN with spin–orbit coupling", "program": "dft", "known_error": "In our tests on 11 semiconductors with no atom heavier than tellurium, r²SCAN's split-off energies were typically 5% under the measured ones (in Carrier and Wei, arXiv:cond-mat/0403409), while its gaps are usually too narrow, and its spin splittings have had only one test against measurement (Sakano et al., arXiv:1205.3005)."}, "notes": ["The bands, and so the gap, were made self-consistent with spin–orbit coupling, with no atom moved.", "The remaining notes are on the crystal's structure and ground state.", "Without spin–orbit coupling, a narrow gap in r²SCAN+rVV10 of a compound of Sb, Te, Hg or Tl can be too wide as well as too narrow.", "With spin–orbit coupling a gap in r²SCAN+rVV10 is usually too narrow, so it needn't be nearer the real one than the gap without."], "caution": "Some of these results are doubtful; see the notes after them.", "values": {"r²SCAN_gap_without_the_coupling_eV": 0.94, "r²SCAN_gap_with_the_coupling_eV": 0.78, "valence_top_at": "Γ", "conduction_bottom_at": "M", "valence_spin_splitting_meV": 0, "valence_spin_splitting_coefficient_α_eV_Å": "under 0.05", "conduction_spin_splitting_meV": 0, "conduction_spin_splitting_coefficient_α_eV_Å": "under 0.05"}, "structure": {"cell": {"a": 4.101, "c": 5.823}, "sites": [["Al", "2g", 0, 0.5, 0.2778], ["Sb", "1a", 0, 0, 0], ["P", "1c", 0.5, 0.5, 0.5]], "relaxed_in": "r²SCAN+rVV10", "starting_structure": "a calculated one from the Alexandria database"}, "ground_state": {"method": "r²SCAN+rVV10", "program": "dft", "energy_above_hull_meV_per_atom": 75, "magnetic_order": "none"}, "notes_on_the_results": {"notes": ["Without the coupling, the valence edge at Γ has three levels within 348 meV. With it, the second pair of levels there lies 222 meV lower than the first, and the third 643 meV lower. The closest fit to one threefold level has a split-off energy of 437 meV. That doesn't count as a value, since levels so far apart may be unrelated, and fit by chance.", "Without the coupling, the conduction edge isn't a threefold level that lies clear of the other bands, so it gets no split-off energy.", "Spins at the valence edge: the band's two branches lie within 1 meV of each other. Near Γ they have no splitting that is linear in k, or one with a coefficient under 0.05 eV Å.", "Spins at the conduction edge: the band's two branches lie within 1 meV of each other. Near M they have no splitting that is linear in k, or one with a coefficient under 0.05 eV Å. The fit gives about 0.006, which is too small to be resolved here."]}, "run_times": {"this_property": ["r²SCAN single point, 2 runs (4 atoms): 5 s (96 k-points) and 7 s (392 k-points) on 4 vCPUs (AMD EPYC).", "r²SCAN single point with band energies, 2 runs (4 atoms, 216 k-points): 7 s (bands at 12 k-points) and 11 s (bands at 138 k-points) on 4 vCPUs (AMD EPYC).", "r²SCAN+SOC single point with band energies (4 atoms, 150 k-points, with a search for the band edges over many further k-points): 9 s on 16 vCPUs (AMD EPYC).", "Together these used 4.4 vCPU-minutes."]}}